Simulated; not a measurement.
{"formula": "YTa2Co9", "space_group": "R-3m", "property": "magnetic ground state among collinear orders", "method": {"name": "r²SCAN", "program": "dft", "known_error": "On metals of V to Ni other than oxides and halides in our tests, it told rightly whether a magnet has a net moment or is an antiferromagnet in 82 of 96, made strong magnets' net moments 14% too large on average, and gave moments to 13 of 22 that have no magnetic order. Its competing phases and elements may have used any of our builds. Put on one zero, their energies agreed within 0.13 meV per atom in nine of ten, but about one magnetic run in fifty ended in another state."}, "notes": ["The moments are spins alone, and a site's is that within a sphere whose radius is about 0.4 of its atom's shortest bond.", "A label such as Co1 counts that element's sites, in the structure's order.", "The values with spin–orbit coupling rest on a further run, with no atom moved and the spins started along c. All the others leave it out.", "Moments that are too large can reverse the polarisation's sign, as they do in iron.", "r²SCAN puts the magnetic metals Cr, Fe and Co too low in energy beside many of their compounds, so one that has been made can seem unstable, most of all where that element is among its competing phases.", "In our tests r²SCAN made most magnetic metals' net moments too large, a few by over half. A weak moment can be several times too large, and even a large one may not be real."], "caution": "Some of these results are doubtful; see the notes after them.", "values": {"magnetic_order": "ferromagnetic", "kind_of_order_is_decided_in_this_method": true, "net_moment_μB_per_formula_unit": 13.85, "magnetisation_T": 1.02, "site_moments_μB": {"Y": -0.21, "Co1": 1.74, "Co2": 1.8, "Co3": 1.69}, "spin_polarisation_at_fermi_level_percent": -45, "with_spin_orbit": {"sizes_of_spin_moments_μB": {"Y": 0.21, "Co": {"from": 1.68, "to": 1.8}}, "net_spin_moment_μB_per_formula_unit": 13.7}, "without_it_on_the_same_k_points": {"sizes_of_spin_moments_μB": {"Y": 0.21, "Co": {"from": 1.68, "to": 1.8}}, "net_spin_moment_μB_per_formula_unit": 13.7}, "list_of_orders": [{"order": "parallel spins", "energy_meV_per_magnetic_atom": 0}, {"order": "spins opposed in half of the Co1–Co3 pairs at 2.37 Å, half of the Co2–Co3 pairs at 2.43 Å and half at 2.46 Å", "energy_meV_per_magnetic_atom": 77}, {"order": "spins opposed in none of the Co1–Co3 pairs at 2.37 Å, none of the Co2–Co3 pairs at 2.43 Å and all at 2.46 Å", "energy_meV_per_magnetic_atom": 80}, {"order": "spins opposed in all of the Co1–Co3 pairs at 2.37 Å, all of the Co2–Co3 pairs at 2.43 Å and all at 2.46 Å", "energy_meV_per_magnetic_atom": 144}]}, "structure": {"cell": {"a": 4.815, "c": 23.563}, "sites": [["Y", "3a", 0, 0, 0], ["Ta", "6c", 0, 0, 0.1448], ["Co", "3b", 0, 0, 0.5], ["Co", "6c", 0, 0, 0.333], ["Co", "18h", 0.1654, 0.8346, 0.248]], "relaxed_in": "r²SCAN", "starting_structure": "a calculated one from the Alexandria database"}, "ground_state": {"method": "r²SCAN", "program": "dft", "energy_above_hull_meV_per_atom": 58}, "notes_on_the_results": {"notes": ["By their coarse meshes of k-points, the list's energies can be several meV off.", "The polarisation is averaged over about 0.1 eV, and is negative since it favours the minority spin.", "This is the lowest state found from 13 collinear starts. The list's distances and energies, per Co, are from rougher runs with fewer k-points, on the structure relaxed from parallel spins. With the two compared states relaxed and with the full k-points, the best other state lies 62 meV per Co higher. The list leaves out further states, from +84 up."]}}